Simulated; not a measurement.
{"formula": "Mn2VGa", "space_group": "Fm-3m", "property": "cell", "units": {"volume": "Å³ per atom", "a": "Å"}, "notes": ["A calculated cell leaves out zero-point and thermal expansion, unless its method names them.", "The starting structure is a calculated one from the Materials Project, with 4 atoms in the primitive cell.", "Each ground state has the lowest of a few collinear magnetic orders, which needn't be the real crystal's.", "A method without structure_from relaxed the crystal itself. Its time sums all of its runs on this crystal, with any search of magnetic orders. A method with structure_from starts from that ground state, whose runs its time leaves out, and so does one with relaxed_again_from, which then relaxes the crystal by its own method. Runs on elements and free atoms, which many crystals share, are mostly left out too. Machines differ, so like runs' times can differ severalfold. K-points are counted before symmetry."], "calculated": {"learned potentials": [{"method": "MACE-MPA-0 (a learned potential that was trained on PBE), at its own relaxed structure and not DFT's", "program": "UPET 0.3.1; MACE 0.3.16; ASE 3.30", "calculation": "a look by learned potentials", "values": {"volume": 12.53}, "vCPU_hours": 0.35, "longest_run": "The learned potentials MACE-MPA-0, PET-MAD, PET-OMat and PET-OMATPES, relaxation in each (10 atoms): 36 s on 4 vCPUs (Intel Xeon)", "time_is_shared_with": ["PET-OMATPES", "PET-OMat"]}, {"method": "PET-OMat (a learned potential that was trained on PBE), at its own relaxed structure and not DFT's", "program": "UPET 0.3.1; MACE 0.3.16; ASE 3.30", "calculation": "a look by learned potentials", "values": {"volume": 12.38}, "vCPU_hours": 0.35, "longest_run": "The learned potentials MACE-MPA-0, PET-MAD, PET-OMat and PET-OMATPES, relaxation in each (10 atoms): 36 s on 4 vCPUs (Intel Xeon)", "time_is_shared_with": ["PET-OMATPES", "MACE-MPA-0"]}, {"method": "PET-OMATPES (a learned potential that was trained on r²SCAN), at its own relaxed structure and not DFT's", "program": "UPET 0.3.1; MACE 0.3.16; ASE 3.30", "calculation": "a look by learned potentials", "values": {"volume": 13.85}, "vCPU_hours": 0.35, "longest_run": "The learned potentials MACE-MPA-0, PET-MAD, PET-OMat and PET-OMATPES, relaxation in each (10 atoms): 36 s on 4 vCPUs (Intel Xeon)", "time_is_shared_with": ["PET-OMat", "MACE-MPA-0"]}], "the local density approximation": [{"method": "LDA", "program": "our DFT code", "values": {"volume": 11.39, "a": 5.669}, "magnetic_order": "ferrimagnetic", "vCPU_hours": 0.47, "longest_run": "Our DFT code, LDA single point (8 atoms, 432 k-points, spin-polarised, light settings): 2.1 min on 4 vCPUs (AMD EPYC)"}], "GGAs": [{"method": "AM05", "program": "VASP 6.6.1", "values": {"volume": 11.74, "a": 5.728}, "magnetic_order": "ferrimagnetic"}, {"method": "BLYP", "program": "our DFT code", "values": {"volume": 12.77, "a": 5.89}, "magnetic_order": "ferrimagnetic", "vCPU_hours": 0.41, "longest_run": "Our DFT code, BLYP single point (8 atoms, 432 k-points, spin-polarised, light settings): 29 s on 4 vCPUs (Intel Xeon)"}, {"method": "PBE", "program": "VASP 6.6.1", "values": {"volume": 12.3, "a": 5.817}, "magnetic_order": "ferrimagnetic"}, {"method": "PBE", "program": "our DFT code", "values": {"volume": 12.29, "a": 5.815}, "magnetic_order": "ferrimagnetic", "vCPU_hours": 0.5, "longest_run": "Our DFT code, PBE single point (8 atoms, 864 k-points, spin-polarised): 58 s on 4 vCPUs (Intel Xeon)"}, {"method": "PBEsol", "program": "our DFT code", "values": {"volume": 11.78, "a": 5.734}, "magnetic_order": "ferrimagnetic", "vCPU_hours": 0.41, "longest_run": "Our DFT code, PBEsol single point (8 atoms, 432 k-points, spin-polarised, light settings): 30 s on 4 vCPUs (Intel Xeon)"}, {"method": "PBEsol", "program": "VASP 6.6.1", "values": {"volume": 11.79, "a": 5.736}, "magnetic_order": "ferrimagnetic"}, {"method": "revPBE", "program": "our DFT code", "values": {"volume": 12.54, "a": 5.854}, "magnetic_order": "ferrimagnetic", "vCPU_hours": 0.45, "longest_run": "Our DFT code, revPBE single point (8 atoms, 864 k-points, spin-polarised): 40 s on 4 vCPUs (Intel Xeon)"}, {"method": "RPBE", "program": "our DFT code", "values": {"volume": 12.64, "a": 5.869}, "magnetic_order": "ferrimagnetic", "vCPU_hours": 0.39, "longest_run": "Our DFT code, RPBE single point (8 atoms, 432 k-points, spin-polarised, light settings): 29 s on 4 vCPUs (Intel Xeon)"}], "GGAs with dispersion forces": [{"method": "BEEF-vdW", "program": "VASP 6.6.1", "values": {"volume": 12.43, "a": 5.838}, "magnetic_order": "ferrimagnetic"}, {"method": "optB86b-vdW", "program": "VASP 6.6.1", "values": {"volume": 12.01, "a": 5.77}, "magnetic_order": "ferrimagnetic"}, {"method": "optB88-vdW", "program": "VASP 6.6.1", "values": {"volume": 12.19, "a": 5.8}, "magnetic_order": "ferrimagnetic"}, {"method": "PBE+D3", "program": "our DFT code", "values": {"volume": 11.9, "a": 5.753}, "magnetic_order": "ferrimagnetic", "vCPU_hours": 0.37, "longest_run": "Our DFT code, PBE+D3 single point (8 atoms, 432 k-points, spin-polarised, light settings): 31 s on 4 vCPUs (Intel Xeon)"}, {"method": "rev-vdW-DF2", "program": "VASP 6.6.1", "values": {"volume": 12.04, "a": 5.775}, "magnetic_order": "ferrimagnetic"}, {"method": "revPBE+D3", "program": "our DFT code", "values": {"volume": 11.78, "a": 5.734}, "magnetic_order": "ferrimagnetic", "vCPU_hours": 0.46, "longest_run": "Our DFT code, revPBE+D3 single point (8 atoms, 432 k-points, spin-polarised, light settings): 31 s on 4 vCPUs (Intel Xeon)"}, {"method": "rVV10", "program": "VASP 6.6.1", "values": {"volume": 12.41, "a": 5.834}, "magnetic_order": "ferrimagnetic"}, {"method": "vdW-DF-cx", "program": "VASP 6.6.1", "values": {"volume": 11.86, "a": 5.746}, "magnetic_order": "ferrimagnetic"}, {"method": "vdW-DF2", "program": "VASP 6.6.1", "values": {"volume": 13.02, "a": 5.928}, "magnetic_order": "ferrimagnetic"}, {"method": "vdW-DF3-opt2", "program": "VASP 6.6.1", "values": {"volume": 11.99, "a": 5.767}, "magnetic_order": "ferrimagnetic"}], "meta-GGAs": [{"method": "LAK", "program": "VASP 6.6.1", "values": {"volume": 14.92, "a": 6.203}, "magnetic_order": "ferrimagnetic"}, {"method": "MS2", "program": "VASP 6.6.1", "notes": ["In our tests on magnetic metals, MS2's runs in VASP on one structure settled in states up to 0.17 eV per atom apart."], "values": {"volume": 12.08, "a": 5.782}, "magnetic_order": "ferrimagnetic"}, {"method": "revTPSS", "program": "VASP 6.6.1", "values": {"volume": 11.9, "a": 5.753}, "magnetic_order": "ferrimagnetic"}, {"method": "r²SCAN", "program": "our DFT code", "values": {"volume": 13.85, "a": 6.052}, "magnetic_order": "ferrimagnetic", "vCPU_hours": 0.23, "longest_run": "Our DFT code, r²SCAN single point with band energies (4 atoms, 16×16×16 k-mesh, bands at 132 k-points, spin-polarised): 32 s on 4 vCPUs (Intel Xeon)"}, {"method": "r²SCAN", "program": "VASP 6.6.1", "values": {"volume": 13.91, "a": 6.06}, "magnetic_order": "ferrimagnetic"}, {"method": "r²SCAN+D3", "program": "our DFT code", "values": {"volume": 13.56, "a": 6.009}, "magnetic_order": "ferrimagnetic", "vCPU_hours": 0.28, "longest_run": "Our DFT code, r²SCAN+D3 single point (8 atoms, 432 k-points, spin-polarised, light settings): 23 s on 4 vCPUs (Intel Xeon)"}, {"method": "r²SCAN+D4", "program": "our DFT code", "values": {"volume": 13.68, "a": 6.027}, "magnetic_order": "ferrimagnetic", "vCPU_hours": 0.25, "longest_run": "Our DFT code, r²SCAN+D4 single point (8 atoms, 864 k-points, spin-polarised): 20 s on 4 vCPUs (Intel Xeon)"}, {"method": "r²SCAN+rVV10", "program": "our DFT code", "values": {"volume": 13.65, "a": 6.023}, "magnetic_order": "ferrimagnetic", "vCPU_hours": 0.26, "longest_run": "Our DFT code, r²SCAN+rVV10 single point (8 atoms, 256 k-points, spin-polarised, light settings): 24 s on 4 vCPUs (Intel Xeon)"}, {"method": "SCAN", "program": "VASP 6.6.1", "values": {"volume": 13.61, "a": 6.017}, "magnetic_order": "ferrimagnetic"}], "hybrid functionals": [{"method": "B3LYP", "program": "our DFT code", "values": {"volume": 15.22, "a": 6.245}, "magnetic_order": "ferrimagnetic", "vCPU_hours": 1.8, "longest_run": "Our DFT code, B3LYP relaxation (4 atoms, 432 k-points, spin-polarised, 5 steps): 3.1 min on 16 vCPUs (AMD EPYC)"}, {"method": "HSE06", "program": "our DFT code", "values": {"volume": 15.07, "a": 6.224}, "magnetic_order": "ferrimagnetic", "vCPU_hours": 1.7, "longest_run": "Our DFT code, HSE06 relaxation (4 atoms, 432 k-points, spin-polarised, 5 steps): 4.2 min on 16 vCPUs (AMD EPYC)"}, {"method": "HSE06+D3", "program": "our DFT code", "values": {"volume": 14.25, "a": 6.109}, "magnetic_order": "ferrimagnetic", "vCPU_hours": 1.3, "longest_run": "Our DFT code, HSE06+D3 relaxation (4 atoms, 432 k-points, spin-polarised, 4 steps): 2.2 min on 16 vCPUs (AMD EPYC)"}, {"method": "HSEsol", "program": "our DFT code", "values": {"volume": 14.42, "a": 6.133}, "magnetic_order": "ferrimagnetic", "vCPU_hours": 1.2, "longest_run": "Our DFT code, HSEsol relaxation (4 atoms, 432 k-points, spin-polarised, 4 steps): 2.5 min on 16 vCPUs (AMD EPYC)"}, {"method": "PBE0", "program": "our DFT code", "values": {"volume": 15.02, "a": 6.217}, "magnetic_order": "ferrimagnetic", "vCPU_hours": 2.0, "longest_run": "Our DFT code, PBE0 relaxation (4 atoms, 432 k-points, spin-polarised, 5 steps): 4.6 min on 16 vCPUs (AMD EPYC)"}, {"method": "r²SCAN0", "program": "our DFT code", "values": {"volume": 15.27, "a": 6.252}, "magnetic_order": "ferrimagnetic", "vCPU_hours": 2.2, "longest_run": "Our DFT code, r²SCAN0 relaxation (4 atoms, 432 k-points, spin-polarised, 5 steps): 3.3 min on 16 vCPUs (AMD EPYC)"}, {"method": "r²SCANh", "program": "our DFT code", "values": {"volume": 14.63, "a": 6.163}, "magnetic_order": "ferrimagnetic", "vCPU_hours": 1.4, "longest_run": "Our DFT code, r²SCANh relaxation (4 atoms, 432 k-points, spin-polarised, 6 steps): 3.1 min on 16 vCPUs (AMD EPYC)"}]}, "without_a_value": [{"methods": ["r²SCAN in ABINIT"], "why": "It gave no result. The electrons did not reach self-consistency."}, {"methods": ["PBE+U in our DFT code"], "why": "Our set-up doesn't run it: PBE+U's Hubbard U and elements' energies were fitted to oxides, and don't hold in an alloy."}, {"methods": ["r²SCAN-L in VASP"], "why": "Our set-up doesn't run it."}, {"methods": ["OFR2 in VASP"], "why": "It gave no result. The electrons settled in another state when the bands were calculated."}]}